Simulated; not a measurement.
{"formula": "Sc4Pt3", "space_group": "R-3m", "property": "optical response and colour of a metal", "method": {"name": "r²SCAN", "program": "dft", "known_error": "In our tests on 21 metals, its reflectance near 633 nm missed the measured one by 4 percentage points in the median, but by 19 to 28 in copper, TiN and AuAl₂, and in an earlier test by 38 in VN."}, "notes": ["The spectrum is that of independent particles, without local fields or spin–orbit coupling. The free electrons' damping isn't calculated, but taken as 0.1 eV. The transitions between bands are smeared by 0.1 eV, and their lifetimes, which would smooth peaks and dips, are left out.", "A reflectance is a flat surface's at normal incidence, and the colour is that of its mirror reflection in daylight. They and ε are means over polarisations. The film is free-standing and has that mean ε, and the sunlight is AM1.5G. The sphere is far smaller than the wavelength, and a value for a range is a mean over photon energy. The dip is the lowest clear local minimum from 390 to 750 nm, and its place is only rough.", "The lowest plasmon is taken as the first energy at which ε₁ rises through zero with an ε₂ under 2, or under 5 if that zero is sharp. The strongest peak of energy loss can lie far higher. Over 8 eV ε₁ often grazes zero, so the plasmon can be many eV wide, and another zero could have counted. Its energy hasn't been tested against measurement."], "values": {"unscreened_plasma_energy_of_free_electrons_eV": 2.99, "least_unscreened_plasma_energy_over_polarisations_eV": 2.9, "polarisation_of_plasmon_and_onset": "none, as they are those of the mean ε", "lowest_plasmon_eV": 12.04, "interband_onset_eV": null, "reflectance_percent": {"450 nm": 27, "550 nm": 48, "633 nm": 58, "650 nm": 59}, "permittivity_at_633_nm": {"ε1": -5.9, "ε2": 14}, "dip_in_reflectance": {"wavelength_nm": 410, "reflectance_percent": 25}, "interband_ε2": {"0.5 eV": 54, "0.75 eV": 36, "1 eV": 42, "1.25 eV": 37, "1.5 eV": 22, "2 eV": 12, "3 eV": 5.5, "5 eV": 14}, "plasmonic_quality_−ε1/ε2_at_633_nm": 0.44, "colour_CIELAB": {"L*": 76, "a*": -1, "b*": 23, "C*": 23}, "sunlight_absorbed_by_an_opaque_piece_percent": 45, "daylight_through_a_10_nm_film_percent": 40, "width_of_hyperbolic_range_eV": 0.0, "absorption_of_a_small_sphere_in_water_um2_per_um3": {"400 to 700 nm": 24, "700 to 1350 nm": 5.1}, "mean_interband_ε2_from_800_to_2500_nm": 37}, "structure": {"cell": {"a": 4.596, "c": 22.369}, "sites": [["Sc", "6c", 0, 0, 0.1272], ["Sc", "6c", 0, 0, 0.3777], ["Pt", "3a", 0, 0, 0], ["Pt", "6c", 0, 0, 0.2505]], "relaxed_in": "r²SCAN", "starting_structure": "a calculated one from the Alexandria database"}, "ground_state": {"method": "r²SCAN", "program": "dft", "energy_above_hull_meV_per_atom": 4, "magnetic_order": "none"}, "notes_on_the_results": {"notes": ["The free electrons' plasma energy is 2.99 eV (3.0 across c and 2.9 along c). The mean ε₁ first rises through zero at 0.64 eV, but with an ε₂ of 43 that is too damped to count as a plasmon. The lowest zero that is sharp, or has little loss, is the plasmon at 12.04 eV.", "Up to 8 eV, the mean ε₂ of the transitions between bands has local peaks of 61 at 0.4 eV and 14 at 5.0 eV. It is already over 1 at 0.3 eV, the lowest energy that is looked at, so no onset is given. A clear window, in which it stays under 1 just above the plasmon, is looked for only where the plasmon lies under 5 eV.", "At 633 nm, depending on the polarisation, it reflects 57% across c and 60% along c, a contrast of 3 points.", "Between 0.5 and 5 eV, a small sphere of it in water absorbs with its most prominent peak at 2.59 eV, where its cross-section for each volume is 37 μm² per μm³ and ε is −1.1 + 6.1i for the polarisation that absorbs most. The sphere's plasmon needs ε₁ near −3.5 and a small ε₂.", "From 0.33 eV to 0.66 eV, ε₁ is negative for one polarisation and positive for another, and that is the widest of several such stretches. But to count as hyperbolic it has to be larger in size than ε₂ in both, and no such range is 0.05 eV wide. Within that stretch it comes nearest at 0.43 eV, where ε is −8.6 + 72i across c and 8.9 + 71i along c."]}, "run_times": {"this_property": ["r²SCAN single point with independent-particle optics (7 atoms, 500 k-points, 125 bands, k·p interpolation between the k-points): 55 s on 4 vCPUs (AMD EPYC)."]}}